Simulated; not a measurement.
{"formula": "ZnHfN2", "space_group": "P3m1", "property": "electronic permittivity and Born charges", "method": {"name": "HSE06 perturbation theory, with the ions held, on the structure from r²SCAN", "program": "dft", "known_error": "In our tests of HSE06 on 19 crystals without moments, the electronic permittivity was typically 2% from the measured one, and at worst 35% too low."}, "notes": ["The indices and the reflectance, at normal incidence, hold well below the gap and above the vibrations, and the polarisability is by Clausius and Mossotti's relation. A single permittivity is a mean over directions, and the single index and the reflectance follow from the mean electronic permittivity. The principal indices are listed lowest first, and the birefringence is their spread.", "Tensors have x along a and y in the plane of a and b, and a Born tensor is that of the atom at its site's listed position, with a row for each direction of the field. An element's sites are numbered in the structure's order.", "The structure's stability wasn't tested in HSE06.", "The values leave out spin–orbit coupling.", "The remaining notes are on the crystal's structure and ground state.", "The gap in r²SCAN is typically 20 to 30% too narrow, by our tests."], "caution": "The crystal's structure or ground state is in some doubt; see the notes after the results.", "values": {"electronic_permittivity": 6.82, "refractive_index": 2.61, "principal_refractive_indices": [2.454, 2.687, 2.687], "birefringence": 0.233, "reflectance_below_the_gap": 0.199, "electronic_polarisability_Å3_per_formula_unit": 7.59, "electronic_permittivity_tensor": [[7.22, 0, 0], [0, 7.22, 0], [0, 0, 6.02]], "born_charges_e": [{"site": "Zn", "mean": 2.09, "tensor": [[1.85, 0, 0], [0, 1.85, 0], [0, 0, 2.57]]}, {"site": "Hf", "mean": 5.05, "tensor": [[5.93, 0, 0], [0, 5.93, 0], [0, 0, 3.29]]}, {"site": "N1", "mean": -3.58, "tensor": [[-3.84, 0, 0], [0, -3.84, 0], [0, 0, -3.06]]}, {"site": "N2", "mean": -3.56, "tensor": [[-3.94, 0, 0], [0, -3.94, 0], [0, 0, -2.8]]}]}, "structure": {"cell": {"a": 3.246, "c": 5.281}, "sites": [["Zn", "1a", 0, 0, 0], ["Hf", "1b", "1/3", "2/3", 0.4493], ["N", "1a", 0, 0, 0.6345], ["N", "1c", "2/3", "1/3", 0.1946]], "relaxed_in": "r²SCAN", "starting_structure": "a calculated one from the Materials Project"}, "ground_state": {"method": "r²SCAN", "program": "dft", "energy_above_hull_meV_per_atom": 0, "magnetic_order": "none"}, "notes_on_the_results": {"notes": ["The remaining notes are on the crystal's structure and ground state.", "Learned potentials relaxed some other structures of this formula and put them higher, and DFT didn't calculate them, so one may still be lower."]}, "run_times": {"this_property": ["HSE06 single point (4 atoms, 144 k-points): 7 s on 16 vCPUs (AMD EPYC).", "HSE06 DFPT permittivity and Born charges with their ground state (4 atoms, 144 k-points, 600-point k-mesh for the field's response in a reduced basis, 48-point k-mesh for the exact exchange in that response): 2.0 min on 16 vCPUs (AMD EPYC).", "Together these used 33 vCPU-minutes."]}}